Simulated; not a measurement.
{"formula": "FeVSbO6", "space_group": "P4_2nm", "property": "effective masses", "method": {"name": "r²SCAN+U without spin–orbit coupling or phonons, as the bare bands' conductivity masses, averaged over each edge's carriers at 300 K", "program": "The DFT code and BoltzTraP2 26.3.1"}, "notes": ["A carrier's mass is the harmonic mean over directions.", "The distance to the next band is the least at one k-point, among the states within 0.1 eV of the edge.", "The moments are held in their order, which a real crystal may have lost at 300 K. Another order, even of nearly the same energy, can halve or double a heavy mass.", "Values are capped at 50 mₑ. A heavier mass is only rough, and the interpolation's noise can make it far too light.", "These masses can depend strongly on the U, and with the same U two codes differed by a quarter in one of our tests. Real carriers in such a crystal may hop as small polarons, which are left out.", "The remaining notes are on the crystal's structure and ground state.", "In our tests on oxides, the gap in r²SCAN with a U missed measured ones by 0.5 eV on average, and was about as often too wide as too narrow.", "r²SCAN+U can choose the wrong magnetic order, or give one to a crystal that really has none."], "caution": "Some of these results are doubtful; see the notes after them.", "values": {"electron_mass_mₑ": 8.5, "electron_masses_by_direction_mₑ": {"in the ab plane": 5.7, "along c": "over 50"}, "electron_density_of_states_mass_mₑ": 13, "effective_density_of_conduction_states_at_300_K_per_cm3": 1.1e+21, "distance_to_the_next_conduction_band_of_its_spin_eV": 0.0, "hole_mass_mₑ": 8.6, "hole_masses_by_direction_mₑ": {"in the ab plane": 5.8, "along c": "over 50"}, "hole_density_of_states_mass_mₑ": 12, "effective_density_of_valence_states_at_300_K_per_cm3": 1.1e+21, "distance_to_the_next_valence_band_of_its_spin_eV": 0.0}, "structure": {"cell": {"a": 4.574, "c": 9.153}, "sites": [["Fe", "2a", 0, 0, 0], ["V", "2a", 0, 0, 0.3317], ["Sb", "2a", 0, 0, 0.6643], ["O", "4c", 0.1916, 0.1916, 0.4941], ["O", "4c", 0.1951, 0.1951, 0.1679], ["O", "4c", 0.2044, 0.2044, 0.8276]], "relaxed_in": "r²SCAN+U (U = 2.5 eV on Fe and 1 eV on V)", "starting_structure": "a calculated one from the Materials Project"}, "ground_state": {"method": "r²SCAN+U", "program": "dft", "energy_above_hull_meV_per_atom": 0, "magnetic_order": "antiferromagnetic"}, "notes_on_the_results": {"notes": ["Electrons: 5.68 mₑ in the ab plane and 320 along c, with a harmonic mean of 8.45. Their density-of-states mass, with all bands and valleys, is 12.5 mₑ. Two bands of one spin meet at the edge.", "Holes: 5.83 mₑ in the ab plane and 240 along c, with a harmonic mean of 8.64. Their density-of-states mass, with all bands and valleys, is 12.3 mₑ. At the edge's own wavevector, the next band of its spin lies 0.01 eV lower. Among the states within 0.1 eV of the edge, that vertical distance falls to zero.", "The gap of these bands, 1.66 eV, is well under HSE06's, 3.10, but HSE06 can overstate the gaps of such compounds, so either may be the nearer.", "The magnetic cell is twice as large as the crystal's primitive cell. That folds the bands, so the next band can be the same one, brought from another wavevector."], "on_the_method": {"known_error": "We have no test on magnets or on bands as narrow as its electrons' and holes', whose masses depend strongly on the functional and the U, and whose real carriers often hop as small polarons."}}, "run_times": {"this_property": ["r²SCAN+U single point with band energies, 5 runs (36 atoms, 100 k-points, spin-polarised): from 23 s (bands at 2 k-points) to 4.8 min (bands at 320 k-points) on 16 vCPUs (AMD EPYC), summing to 12 min.", "BoltzTraP2, band interpolation and Boltzmann transport (36 atoms, 16 bands, 78 irreducible k-points): 7 s on 4 vCPUs (AMD EPYC).", "Together these used 3.1 vCPU-hours."]}}